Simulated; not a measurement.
{"formula": "BaSiAs2", "space_group": "C2/c", "property": "orbital make-up of the electronic states", "method": {"name": "r²SCAN+rVV10, with Löwdin's projections of the states", "program": "our DFT code", "known_error": "In our tests on 61 crystals, our DFT code and VASP agreed within 0.05 eV on a centre and 1 point on a share nine times in ten, but another choice of orbitals often changes a share by 10 to 60% of itself, and typically moves a centre by 0.1 eV, or by 0.3 for an early metal's d and 0.7 for a metal's p."}, "notes": ["Our DFT code projects the states on free atoms' orbitals, made orthogonal by Löwdin's method, and our own script averages over energy, so counts and shares are approximate.", "A shell's centre is the mean energy of the middle 80% of its filled states, over all its element's atoms, and its marks are the means around their 10% and 90% points. Its count includes its share of the bonds, so a formally empty shell has one too.", "Energies are from the valence-band top, and states are counted down to −17 eV. A shell may have gaps between its marks, so its centre is a mean and needn't be a level. Weight in a distant band can pull a mark far out, and the centre too.", "The shares of the highest filled and the lowest empty state are means over any states that are degenerate with them. Those within 0.3 eV can differ, since a flatter band nearby can outweigh that state.", "The rest of the states lies in shells that aren't named, such as most elements' outer s, or in no orbital, as between the atoms. Most metals' empty p shells aren't projected on, so their neighbours' counts and shares take in part of that weight.", "The empty d shell of Ba is projected on for the shares, and not for the counts.", "The d shell of Ba is wide enough to take in part of the neighbours' states, so its weight in the filled states can be too high.", "These states are calculated without spin–orbit coupling, which would split Ba 5p."], "caution": "The crystal's structure or ground state is in some doubt; see the notes after the results.", "structure": {"cell": {"a": 10.766, "b": 10.767, "c": 15.131, "beta": 100.21}, "sites": [["Ba", "8f", 0.0358, 0.1869, 0.3966], ["Ba", "8f", 0.2159, 0.4367, 0.1121], ["Si", "8f", 0.1029, 0.1881, 0.6654], ["Si", "8f", 0.1455, 0.4369, 0.8332], ["As", "4e", 0, 0.4265, 0.25], ["As", "4e", 0, 0.9478, 0.25], ["As", "8f", 0.0465, 0.313, 0.93], ["As", "8f", 0.2053, 0.061, 0.5713], ["As", "8f", 0.2396, 0.1875, 0.251]], "relaxed_in": "r²SCAN+rVV10", "starting_structure": "a calculated one from the Alexandria database"}, "values": {"filled_shells": {"Ba 5p": {"electrons_per_atom": 6.0, "centre_eV": -13.42, "lower_mark_eV": -13.9, "upper_mark_eV": -12.5}, "Si 3p": {"electrons_per_atom": 2.5, "centre_eV": null, "lower_mark_eV": null, "upper_mark_eV": -1.9}, "As 4s": {"electrons_per_atom": 1.7, "centre_eV": -10.18, "lower_mark_eV": -12.5, "upper_mark_eV": -4.7}, "As 4p": {"electrons_per_atom": 4.2, "centre_eV": -2.18, "lower_mark_eV": -6.0, "upper_mark_eV": -0.5}}, "shares_within_0.3_eV_of_the_valence_band_top_percent": {"As 4p": 87, "Ba 5d": 7, "Si 3p": 2, "As 4s": 1, "the rest": 4}, "shares_within_0.3_eV_of_the_conduction_band_bottom_percent": {"Ba 5d": 59, "Si 3p": 17, "As 4p": 11, "As 4s": 6, "the rest": 8}, "shares_of_the_highest_filled_state_percent": {"As 4p": 91, "Ba 5d": 4, "Si 3p": 2, "As 4s": 1, "the rest": 3}, "shares_of_the_lowest_empty_state_percent": {"Ba 5d": 58, "Si 3p": 19, "As 4p": 10, "As 4s": 7, "the rest": 6}}, "ground_state": {"method": "r²SCAN+rVV10", "program": "our DFT code", "energy_above_hull_meV_per_atom": 0, "magnetic_order": "none"}, "notes_on_the_results": {"notes": ["Part of Si 3p lies far down, among the s bands, which pull its lower mark down to −10.9 eV, and can pull its centre too, which comes out at −4.92 eV, so neither is given as a value.", "The highest energy at which Ba 5p holds most of the states is −12.94 eV, and the next band begins 0.05 eV above that.", "The remaining notes are on the crystal's structure and ground state.", "At its size, the gap in r²SCAN+rVV10 is typically 20 to 40% too narrow, by our tests, and can be under half the real one."]}, "run_times": {"this_property": ["Our DFT code, r²SCAN+rVV10 single point with density of states, 2 runs (32 atoms, 48 k-points, 256-point k-mesh for the density of states): 2.6 to 2.8 min each on 16 vCPUs (AMD EPYC).", "Of these, the runs added for the analysis of the shells (methods run: r²SCAN+rVV10) used 42 vCPU-minutes.", "Of these, the runs added for the analysis of the band edges (methods run: r²SCAN+rVV10) used 45 vCPU-minutes.", "A calculation may also rest on runs that weren't added for it."]}}